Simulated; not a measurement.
{"property": "migration barrier, by several methods", "host": "Ga2O3", "host_structure": "β-phase", "defect": "interstitial Ca", "charge": 2, "unpaired_electrons": 0, "definition": "The highest point of the lowest path that was found on which the guest can travel without end in at least one direction, counted from the defect's lowest form (a form is a relaxed local minimum), at a fixed charge and spin. As for diffusion in equilibrium, the path needn't pass through that form, though a guest that starts there has to get out of it first. The guest may take a host atom's site while that atom stays beside it (within 3.3 Å for the lowest form, unless the path has a lower one, and about 4.5 Å on the way, or 0.3 Å more in the larger cell). It leaves out the energy to form the defect, and any trapping at others. That path is r²SCAN's, for travel along [0 1 0]. Only this charge was tried. It needn't be the stable one at a given Fermi level.", "in_every_method": "The structures are r²SCAN's, in fixed supercells on the host's r²SCAN lattice, and the other methods' values are at those. A method shares the doubts of those that it builds on. There is no zero-point, thermal or spin–orbit term, and the two functionals have no added dispersion term. The values are for supercells with no spin polarisation, and a state with opposite moments on two parts of the defect can be lower. A charged cell has a uniform background, and no correction, which would nearly cancel in a barrier.", "check_against_measurements": "The only measured barriers of interstitials in oxides were of H, Li and He in TiO₂, SnO₂ and In₂O₃. The methods agreed far better with each other than with those. The search can miss a lower form or path, which no later method would mend, and a measured barrier can include trapping or be along a harder direction.", "methods": [{"method": "r²SCAN", "program": "dft", "how": "Plane-wave PAW DFT, on the host's r²SCAN lattice, with the supercell fixed and all atoms free. Forms were relaxed from many starts and joined by climbing-image elastic bands, in r²SCAN at 420 eV, in 90 sites with one mean-value k-point. The search then went on from its low forms and hops in 240 sites with one mean-value k-point. In all it took 165 relaxations and 133 bands in r²SCAN. r²SCAN's barrier is from single points on the deciding structures, at 520 eV with 2×2×2 k-points. Those runs were made earlier, and aren't among the times below.", "known_error": "It missed 5 measured barriers in oxides by 0.42 eV on average (at worst 1.16 too low).", "barrier_eV": 0.65}, {"method": "HSE06", "program": "dft", "how": "r²SCAN's value, plus the change from r²SCAN to HSE06 in self-consistent single points, in 90 sites at 520 eV with one mean-value k-point.", "known_error": "It missed 5 measured barriers in oxides by 0.44 eV on average (at worst 1.17 too low).", "barrier_eV": 0.62}, {"method": "RPA+ on r²SCAN's orbitals", "program": "dft", "how": "r²SCAN's value, plus the change from r²SCAN to exact exchange with random-phase correlation and a local short-range correction, evaluated once on r²SCAN's orbitals. That is for the whole cell of 90 sites at 500 eV, without the cores' correlation, at the one k-point (½, ½, 0).", "known_error": "It missed 5 measured barriers in oxides by 0.47 eV on average (at worst 1.16 too low). Another k-point moved its change by up to 0.24 eV in a test with a small gap, and by 0.03 or less in four others.", "barrier_eV": 0.64, "each_run_with_its_scf": ["22.4 minutes on 32 vCPUs, with 24 GiB", "23.1 minutes on 32 vCPUs, with 24 GiB"]}, {"method": "RPA+ on HSE06's orbitals", "program": "dft", "how": "HSE06's value, plus the change from HSE06 to exact exchange with random-phase correlation and a local short-range correction, evaluated once on HSE06's orbitals. That is for the whole cell of 90 sites at 500 eV, without the cores' correlation, at the one k-point (½, ½, 0).", "known_error": "It missed 5 measured barriers in oxides by 0.47 eV on average (at worst 1.16 too low). Other k-points moved its change by up to 0.05 eV in five hops in Si and Ge.", "barrier_eV": 0.65, "each_run_with_its_scf": ["26.8 minutes on 32 vCPUs, with 34 GiB", "27.3 minutes on 32 vCPUs, with 34 GiB"]}, {"method": "CCSD(T) embedded in RPA+", "program": "dft", "how": "The value in RPA+ on HSE06's orbitals, plus the change when coupled cluster with singles, doubles and perturbative triples replaces it for a region around the defect, in the same cell and at the same k-point. It keeps about 8 to 11 virtual natural orbitals for each occupied one, with an MP2 correction for more. The rest of the crystal stays in RPA+.", "known_error": "It missed 5 measured barriers in oxides by 0.46 eV on average (at worst 1.13 too low). A larger region or more virtual orbitals moved it by up to 0.03 eV in five simple closed-shell hops.", "why_null": "It wasn't run, since a region of whole shells, with all the nearest neighbours of the atoms that change, would have over about 48 occupied orbitals, the limit that was set for these machines' memory.", "barrier_eV": null}], "structures": {"about": "r²SCAN's places in the smaller cell, in Å, of the atoms near the change, at the minimum and then at the saddle, where like atoms are paired by nearness. The saddle needn't lie beside the minimum, so the arrows needn't show a single hop, and an atom's periodic image may be nearer to the guest than the place that is shown.", "unit_cell_ang": [[12.255, 0.0, 0.0], [0.0, 3.039, 0.0], [-1.386, 0.0, 5.64]], "supercell_ang": [[0.0, -9.117, 0.0], [7.513, -4.558, -5.64], [10.869, 0.0, 5.64]], "atoms": ["Ca 0.00 0.00 0.00 → -0.30 -0.30 -2.49", "Ga 0.84 -1.59 -2.35 → 1.99 -1.67 -3.05", "Ga -2.02 0.00 1.67 → -0.76 -0.03 0.50", "Ga 0.84 1.59 -2.35 → 1.54 1.64 -2.50", "O 1.85 3.07 -2.00 → 1.87 3.24 -1.83", "O 0.25 -1.49 -4.05 → 0.49 -1.54 -4.11", "O 0.25 1.49 -4.05 → 0.50 1.46 -4.00", "O 1.85 -3.06 -2.00 → 1.89 -3.04 -1.88", "O -3.54 0.00 2.67 → -3.36 0.03 2.88", "O -0.98 -1.50 1.71 → -1.14 -1.56 1.69", "O -0.98 1.51 1.71 → -1.09 1.55 1.59", "O 1.68 0.00 -1.81 → 1.88 -0.10 -1.95", "O -0.54 -1.77 -1.11 → -0.72 -1.53 -0.81", "O -0.54 1.78 -1.10 → -0.50 1.45 -1.02", "O -2.72 0.00 -0.08 → -2.68 0.05 -0.21", "O 4.05 -1.51 -2.80 → 3.94 -1.52 -2.83", "O 1.71 0.00 1.11 → 1.18 -0.02 0.80", "O -2.08 0.00 -2.72 → -2.37 0.00 -2.84", "O 2.48 -2.91 -4.86 → 2.64 -2.91 -4.69", "O 4.05 1.51 -2.80 → 3.72 1.56 -2.76", "O 2.58 0.00 -4.77 → 2.66 -0.08 -4.80", "Ga 3.61 -1.49 -4.57 → 3.90 -1.49 -4.70", "Ga -4.42 0.00 0.82 → -3.93 0.03 1.15", "Ga 3.72 -3.00 -1.61 → 3.79 -3.11 -1.50", "Ga -2.42 -1.58 -1.68 → -2.58 -1.57 -1.48", "Ga 3.72 3.00 -1.61 → 3.78 3.14 -1.56", "O 2.48 2.91 -4.86 → 2.59 3.06 -4.79", "Ga -0.41 1.55 3.51 → -0.57 1.52 3.35", "Ga -0.41 -1.55 3.51 → -0.55 -1.53 3.40", "Ga 3.72 0.00 -1.62 → 3.77 0.01 -1.50", "Ga 3.61 1.49 -4.57 → 3.59 1.52 -4.61", "Ga -2.42 1.59 -1.68 → -2.43 1.56 -1.66", "Ga 0.60 -2.99 -5.20 → 0.68 -3.07 -5.30", "Ga 0.81 -4.56 -2.26 → 0.78 -4.44 -2.26", "Ga -0.64 -3.07 0.39 → -0.71 -3.03 0.45", "Ga -0.64 3.07 0.39 → -0.59 2.99 0.32", "O 3.63 1.55 -0.27 → 3.54 1.52 -0.21", "Ga 0.71 0.00 -5.21 → 0.76 -0.01 -5.37", "Ga 0.60 2.99 -5.20 → 0.69 3.05 -5.20", "Ga 2.48 -1.60 1.18 → 2.17 -1.53 1.05", "Ga 2.48 1.61 1.18 → 2.19 1.49 1.09", "Ga -2.48 0.00 -4.54 → -2.64 0.02 -4.68", "O -2.12 -3.08 -2.82 → -2.08 -2.96 -2.81", "O 0.53 0.00 3.68 → 0.42 0.00 3.67", "O 3.63 -1.55 -0.27 → 3.58 -1.52 -0.21"]}, "run_times": ["r²SCAN single point, in the DFT code, 2 runs (91 atoms): 10 to 11 s each on 16 vCPUs (AMD EPYC).", "HSE06 single point, in the DFT code, 2 runs (91 atoms): 38 to 43 s each on 16 vCPUs (AMD EPYC).", "RPA+ single point on r²SCAN's orbitals, in the DFT code, 2 runs (91 atoms): 1,344 to 1,388 s each on 32 vCPUs (AMD EPYC).", "RPA+ single point on HSE06's orbitals, in the DFT code, 2 runs (91 atoms): 1,608 to 1,638 s each on 32 vCPUs (AMD EPYC)."]}